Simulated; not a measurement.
{"formula": "FeCo2SnN", "space_group": "P4/mmm", "property": "orbital make-up of the electronic states", "method": {"name": "r²SCAN, with Löwdin's projections of the states", "program": "our DFT code", "known_error": "In our tests on 61 crystals, our DFT code and VASP agreed within 0.05 eV on a centre and 1 point on a share nine times in ten, but another choice of orbitals often changes a share by 10 to 60% of itself, and typically moves a centre by 0.1 eV, or by 0.3 for an early metal's d and 0.7 for a metal's p."}, "notes": ["Our DFT code projects the states on free atoms' orbitals, made orthogonal by Löwdin's method, and our own script averages over energy, so counts and shares are approximate.", "A shell's centre is the mean energy of the middle 80% of its filled states, over all its element's atoms, and its marks are the means around their 10% and 90% points. Its count includes its share of the bonds, so a formally empty shell has one too.", "What a shell has below the lowest energy that is counted, as in the 2s bands of N, O and F, is left out, so its count can be short.", "Energies are from the Fermi level, and states are counted down to −12 eV, or −17 for Sn 5s. A shell may have gaps between its marks, so its centre is a mean and needn't be a level. Weight in a distant band can pull a mark far out, and the centre too.", "Densities of states are of both spins, and are converged to about 5%, except beside narrow peaks and in dips. Those at the Fermi level are averaged over about 0.1 eV, so beside a steep edge they take in its tail.", "The rest of the states lies in shells that aren't named, such as most elements' outer s, or in no orbital, as between the atoms. Most metals' empty p shells aren't projected on, so their neighbours' counts and shares take in part of that weight.", "These states are calculated without spin–orbit coupling, which would split Sn 5p.", "The remaining notes are on the crystal's structure and ground state.", "r²SCAN can give a metal moments that are too large, or that the real one lacks, and can choose the wrong order.", "r²SCAN puts the magnetic metals Cr, Fe and Co too low in energy beside many of their compounds, so this crystal's energy above the hull may be too high."], "caution": "The crystal's structure or ground state is in some doubt; see the notes after the results.", "structure": {"cell": {"a": 3.842, "c": 3.882}, "sites": [["Fe", "1a", 0, 0, 0], ["Co", "2e", 0, 0.5, 0.5], ["Sn", "1c", 0.5, 0.5, 0], ["N", "1b", 0, 0, 0.5]], "relaxed_in": "r²SCAN", "starting_structure": "a calculated one from the Alexandria database"}, "values": {"filled_shells": {"Fe 3d": {"electrons_per_atom": 6.7, "centre_eV": -3.14, "lower_mark_eV": -6.1, "upper_mark_eV": -1.0}, "Co 3d": {"electrons_per_atom": 7.9, "centre_eV": -2.11, "lower_mark_eV": -5.1, "upper_mark_eV": -0.8}, "Sn 5s": {"electrons_per_atom": 1.4, "centre_eV": -9.3, "lower_mark_eV": -10.7, "upper_mark_eV": -5.3}, "Sn 5p": {"electrons_per_atom": 3.0, "centre_eV": -4.65, "lower_mark_eV": -7.8, "upper_mark_eV": -2.1}, "N 2p": {"electrons_per_atom": 4.3, "centre_eV": -6.98, "lower_mark_eV": -8.7, "upper_mark_eV": -3.7}}, "states_at_the_fermi_level_per_eV_per_atom": 0.27, "mean_states_per_eV_per_atom_in_ranges_from_the_fermi_level": {"−1.5 to 0 eV": 1.0, "−0.3 to 0 eV": 0.31, "0 to 0.3 eV": 0.28, "0 to 1.5 eV": 0.74}, "shares_at_the_fermi_level_percent": {"Co 3d": 61, "Fe 3d": 20, "N 2p": 7, "Sn 5p": 6, "Sn 5s": 2, "the rest": 4}, "states_at_the_fermi_level_per_eV_per_atom_of_its_element": {"Fe 3d": 0.27, "Co 3d": 0.41, "Sn 5s": 0.025, "Sn 5p": 0.078, "N 2p": 0.092}}, "ground_state": {"method": "r²SCAN", "program": "our DFT code", "energy_above_hull_meV_per_atom": 169, "magnetic_order": "ferrimagnetic", "kind_of_order_is_decided_in_this_method": false}, "notes_on_the_results": {"notes": ["Within 1.5 eV of the Fermi level the density of states, per eV and atom and averaged over about 0.1 eV, is highest (1.81) at −1.00 eV. It stays above half of that from −2.28 to −0.68 eV, which reaches beyond those 1.5 eV. Within 1.5 eV of the Fermi level it is lowest (0.27) at +0.05 eV.", "The remaining notes are on the crystal's structure and ground state.", "The magnetic order is undecided, since the lowest states are too close to rank with confidence."]}, "run_times": {"this_property": ["Our DFT code, r²SCAN single point with density of states (5 atoms, 9×9×9 k-mesh, 17×17×17 k-mesh for the density of states, spin-polarised): 21 s on 16 vCPUs (AMD EPYC)."]}}